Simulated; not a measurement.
{"formula": "MnFeAl2", "space_group": "I4/mmm", "property": "surface energy and work function", "of": {"face": "(1 0 1)", "termination": "half a plane of Mn, with Al at 0.85 Å beneath it as cut"}, "method": {"name": "r²SCAN on a slab", "program": "dft", "known_error": "In our r²SCAN tests on four faces of Fe and Ni, work functions were 0.25 to 1.0 eV too low, and Fe's mean surface energy matched measurement; other magnets' are untested."}, "notes": ["The slab was started in the crystal's magnetic order, and no other was tried at the face.", "The surface stress is rough: in our test on one face of a metal, it went from 0.8 to 1.9 N/m with the mesh and the thickness.", "The moments are sizes, for each element's outermost atoms, however deep those lie. Each is within a sphere whose radius is about 0.4 of its atom's shortest bond, so a change in that bond at the face changes the value by that alone.", "The cut leaves half of one plane on each side, and a face that ends in a whole plane can have very different values.", "The cut breaks 25.3 Mn–Al (2.65 Å), 12.7 Al–Al (2.69 Å), 12.7 Fe–Al (2.65 Å) and 12.7 Mn–Fe (2.69 Å) bonds per nm², for the two new faces together.", "The slab is bare and stoichiometric. A learned potential (PET-OMat) chose its cut and starting positions, from which r²SCAN relaxed it. A reconstruction may have been missed, and no other thickness was tried.", "The remaining notes are on the crystal's structure and ground state.", "r²SCAN can give a metal moments that are too large, or that the real one lacks, and can choose the wrong order."], "structure": {"cell": {"a": 3.808, "c": 7.377}, "sites": [["Mn", "2a", 0, 0, 0], ["Fe", "2b", 0, 0, 0.5], ["Al", "4d", 0, 0.5, 0.25]], "relaxed_in": "r²SCAN", "starting_structure": "a calculated one from the Alexandria database", "slab": {"atoms": 32, "thickness_A": 13.5, "surface_cell": {"a": 3.81, "b": 8.3, "gamma": 90.0}}}, "values": {"surface_energy_J_per_m2": 2.02, "work_function_eV": 4.0, "tensile_surface_stress_averaged_over_directions_N_per_m": 2.5, "outer_atoms_move_out_from_slab_middle_A": {"Mn": -0.07}, "moment_within_spheres_of_topmost_atoms_μB": {"Mn": 3.94, "Fe": 2.52}, "their_moment_within_spheres_in_the_crystal_μB": {"Mn": 3.24, "Fe": 2.45}}, "ground_state": {"method": "r²SCAN", "program": "dft", "energy_above_hull_meV_per_atom": 0, "magnetic_order": "antiferromagnetic"}, "notes_on_the_results": {"notes": ["Another cut of this face gives 2.08 J/m², as the mean of its two sides."]}, "run_times": {"this_property": ["The learned potential PET-OMat, first guess at the structure, which DFT may not use (8 atoms): 13 s on 4 vCPUs (AMD EPYC).", "The learned potential PET-OMat, screening and relaxations of candidate slabs, 3 runs (at most 96 atoms): from 35 s (1 face) to 1.9 min (13 faces) on 16 vCPUs, summing to 3.1 min.", "r²SCAN relaxation in a fixed cell, 5 runs (spin-polarised, cell with vacuum): from 28 s (16 atoms, 100 k-points, 5 steps) to 2.4 min (32 atoms, 49 k-points, 8 steps) on 16 vCPUs, summing to 6.5 min.", "r²SCAN single point, 9 runs (spin-polarised): from 9 s (8 atoms, 2,025 k-points) to 1.9 min (32 atoms, 105 k-points, cell with vacuum) on 16 vCPUs, summing to 7.3 min.", "Together these used 4.5 vCPU-hours.", "These runs were for 5 cuts of its faces together."]}}